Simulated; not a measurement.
{"formula": "RbBe2P3O10", "space_group": "C2/c", "property": "point defect", "of": {"defect": "Ba on Rb's site"}, "method": {"name": "r²SCAN supercell at one k-point, searched from several starting structures in PBEsol, relaxed in VASP, given its energies by single points in our DFT code, corrected for its size, and set against HSE06's band edges", "program": "VASP 6.6.1 for the supercells' structures, with our DFT code for their energies, our DFT code for the band edges and the permittivity, and pydefect 0.10.1 for the correction", "known_error": "Twenty donors' levels were 0.15 eV from measured ones on average, but the seven deeper than 0.1 eV were 0.4 off and the worst 1.4; formation energies were 0.5 eV off for Schottky and Frenkel pairs, nearly all in halides, and a like calculation of neutral oxygen vacancies was 0.8 eV off. All those tests but the oxygen vacancies' had VASP's energies for the supercells, and not our DFT code's. The cells weren't relaxed again in our DFT code, which would usually change the energies only slightly."}, "notes": ["Charges from +1 to −1 were calculated, in a supercell of 128 atoms whose images lie 12.2 Å apart. There, at one mean-value k-point, away from Γ, VASP relaxed eleven defect structures with PBEsol, and then, with r²SCAN, the best at each charge that the defect held. A relaxation stops, often at its first step in the second functional, once it is predicted to gain under 4 meV more in the first or 8 meV in the second, and that gain is counted. One that runs out of steps may have up to 50 meV left. The size correction (after Kumagai and Oba) uses a static permittivity of 4.7 to 6.1 by axis.", "This Ba has its usual valence at a charge of +1, so at −1 the last electrons may be trapped on the host's atoms beside it. Only the nearest neighbours are listed, so longer bonds may be left out. HSE06 often makes so wide a gap too narrow, by a few tenths of an eV or, in the widest, by over 2 eV, so levels may lie further from one edge or both than is given, and one just inside the true gap may be missed. The edges' error also passes into the formation energies of charged states, and of those with a shallow or localised carrier.", "The remaining notes are on the crystal's structure and ground state.", "The gap in r²SCAN is typically 20 to 30% too narrow, by our tests."], "structure": {"cell": {"a": 12.213, "b": 8.715, "c": 8.956, "beta": 117.4}, "sites": [["Rb", "4e", 0, 0.2001, 0.25], ["Be", "8f", 0.2438, 0.0438, 0.0623], ["P", "4e", 0, 0.6188, 0.25], ["P", "8f", 0.1828, 0.1849, 0.7467], ["O", "8f", 0.0486, 0.2709, 0.6523], ["O", "8f", 0.106, 0.4727, 0.8763], ["O", "8f", 0.1707, 0.0675, 0.8625], ["O", "8f", 0.1955, 0.115, 0.6018], ["O", "8f", 0.2246, 0.1893, 0.1629]], "relaxed_in": "r²SCAN", "starting_structure": "a measured one from the Crystallography Open Database"}, "values": {"host_band_gap_eV": 7.6, "stable_charges": [1, -1], "transition_levels": [{"charges": "+1/-1", "above_valence_band_eV": 5.52, "below_conduction_band_eV": 2.08}], "formation_energy_with_fermi_level_at_valence_band_top_eV": {"+1": -3.42, "0": 3.03, "-1": 7.62}, "formation_energy_with_fermi_level_in_mid_gap_eV": 0.38, "growth_for_these_energies": {"favours_the_defect": "most", "chemical_potentials_from_elements_at_0_K_eV": {"Ba": -5.63, "Rb": -3.22}, "in_equilibrium_with": ["elemental P", "solid BeP₂O₆ from the Materials Project", "solid BaP₂O₆ from the Materials Project", "solid BaBe₂(PO₄)₂ from the Materials Project"]}}, "ground_state": {"method": "r²SCAN", "program": "our DFT code", "energy_above_hull_meV_per_atom": 0, "magnetic_order": "none"}, "notes_on_the_results": {"notes": ["Aligned by the mean electrostatic potential, HSE06's valence-band top lies 0.87 eV below r²SCAN's, and its conduction-band bottom 0.31 eV above r²SCAN's, whose gap is 6.42 eV with the supercell's settings. Unless it is said below, a deep level stays put while those edges move, so its depth changes by that edge's shift.", "The formation energies and levels are from single points in our DFT code with r²SCAN, at the same k-point, on the structures that VASP relaxed: the perfect cell's and the defect's at charges of +1, 0 and −1. The elements' energies are our DFT code's too, as the chemical potentials are. The structures, the spins and the orbitals that decide which states count are VASP's. So are r²SCAN's own gap and band edges above.", "The level (+1/−1) takes more than one electron at once (negative U), and there the charge 0 lies 0.93 eV higher.", "At a charge of +1, it has 10 O at 2.85 to 3.43 Å, where Rb had 10 O at 2.98 to 3.43 Å. At a charge of −1, it has 7 O at 2.45 to 3.24 Å, where Rb had 10 O at 2.98 to 3.43 Å (of which 3 O are now 3.38 to 3.85 Å away), and lies 0.3 Å off the site, and one O atom has moved 1.4 Å off its site.", "At a charge of −1 the extra electrons spread widely from each of the search's usual starting structures that settled in PBEsol, whose conduction band lies too low. So four distorted starting structures were relaxed again at a k-point where that band lies 0.53 eV higher. The lowest structure that kept those electrons localised was relaxed in r²SCAN at the usual k-point, and kept them there too.", "O₂ is taken as no richer than at 1000 K and 1 bar, and all else is at 0 K. With the Fermi level less than 3.42 eV above the valence-band top its energy is below zero, so it would form until it had pushed the Fermi level back."]}, "run_times": {"this_property": ["Our DFT code, r²SCAN single point (32 atoms, 3×3×3 k-mesh): 12 s on 4 vCPUs (AMD EPYC).", "Our DFT code, HSE06 single point with band energies (32 atoms, 16 k-points, bands at 1 k-point): 68 s on 16 vCPUs (AMD EPYC).", "Our DFT code, r²SCAN single point with band energies (32 atoms, 48 k-points, bands at 4 k-points): 10 s on 16 vCPUs (AMD EPYC).", "Our DFT code, r²SCAN DFPT Γ-point phonons, permittivity and Born charges with their ground state (32 atoms, 3×3×3 k-mesh, further k-points of its own for the field's response): 52 s on 16 vCPUs (AMD EPYC).", "pydefect, finite-size charge corrections, 11 runs: 2 to 4 s each on 4 vCPUs, summing to 26 s.", "Our DFT code, r²SCAN single point, 4 runs (128 atoms, 1 k-point): from 45 s to 2.3 min (spin-polarised) on 4 vCPUs (Intel Xeon), summing to 5.4 min.", "Its runs, timed or not, include those on the perfect crystal, and any on an element, but not those behind its hull of competing phases."]}}